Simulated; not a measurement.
{"formula": "Tl3BSe3", "space_group": "P2_1/m", "property": "point defect", "of": {"defect": "interstitial Tl"}, "method": {"name": "r²SCAN+rVV10 supercell at one k-point, searched from several starting structures in PBEsol, corrected for its size, and set against HSE06's band edges", "program": "VASP 6.6.1, with our DFT code for the band edges and the permittivity, and pydefect 0.10.1 for the correction"}, "notes": ["Charges from +1 to −1 were calculated, in a supercell of 56 atoms whose images lie 12.2 Å apart. There, at one mean-value k-point, away from Γ, VASP relaxed seven defect structures with PBEsol, and then, with r²SCAN+rVV10, the best at each charge that the defect held. A relaxation stops, often at its first step in the second functional, once it is predicted to gain under 4 meV more in the first or 8 meV in the second, and that gain is counted. One that runs out of steps may have up to 50 meV left. The size correction (after Kumagai and Oba) uses a static permittivity of 22 to 32 by axis.", "The remaining notes are on the crystal's structure and ground state.", "Without spin–orbit coupling, a narrow gap in r²SCAN+rVV10 of a compound of Sb, Te, Hg or Tl can be too wide as well as too narrow.", "With spin–orbit coupling a gap in r²SCAN+rVV10 is usually too narrow, so it needn't be nearer the real one than the gap without."], "caution": "Some of these results are doubtful; see the notes after them.", "values": {"host_band_gap_eV": 1.23, "stable_charges": [1, 0], "transition_levels": [{"charges": "+1/0", "above_valence_band_eV": 0.97, "below_conduction_band_eV": 0.26, "kind": "probably a shallow donor"}], "formation_energy_with_fermi_level_at_valence_band_top_eV": {"+1": 0.81, "0": 1.78}, "formation_energy_with_fermi_level_in_mid_gap_eV": 1.42, "growth_for_these_energies": {"favours_the_defect": "most", "chemical_potentials_from_elements_at_0_K_eV": {"Tl": -0.48}, "in_equilibrium_with": ["solid Tl₄B₉Se₉ (structure by analogy)", "solid Tl₂Se (structure by analogy)"]}, "opposite_growth": {"chemical_potentials_from_elements_at_0_K_eV": {"Tl": -0.59}, "in_equilibrium_with": ["solid TlBSe₂ (structure by analogy)", "solid TlSe from the Materials Project"], "adds_to_formation_energy_eV": 0.11}, "unpaired_electrons": {"+1": 0, "0": 1}}, "structure": {"cell": {"a": 5.546, "b": 10.098, "c": 6.832, "beta": 97.01}, "sites": [["Tl", "2e", 0.1921, 0.25, 0.0201], ["Tl", "4f", 0.2679, 0.5571, 0.6672], ["B", "2e", 0.6071, 0.25, 0.7389], ["Se", "2e", 0.3106, 0.25, 0.5519], ["Se", "4f", 0.2456, 0.5822, 0.1669]], "relaxed_in": "r²SCAN+rVV10", "starting_structure": "a measured one from the Crystallography Open Database"}, "ground_state": {"method": "r²SCAN+rVV10", "program": "our DFT code", "energy_above_hull_meV_per_atom": 0, "magnetic_order": "none"}, "notes_on_the_results": {"notes": ["Aligned by the mean electrostatic potential, HSE06's valence-band top lies 0.10 eV below r²SCAN+rVV10's, and its conduction-band bottom 0.09 eV above r²SCAN+rVV10's, whose gap is 1.05 eV with the supercell's settings. These values leave out spin–orbit coupling, which narrows the ground state's gap by 0.14 eV. Unless it is said below, a deep level stays put while those edges move, so its depth changes by that edge's shift.", "At a charge of 0 the electron has a wide orbital made of the band's own states, so that electron's energy is counted from the conduction-band bottom, and moves with it from r²SCAN to HSE06.", "At a charge of +1, it has 3 Tl at 2.98 Å, 3 Se at 3.15 to 3.19 Å and 1 B at 3.49 Å, and 3 Tl atoms have moved 0.7 Å away from it. At a charge of 0, with one unpaired electron and 46% of the atoms' spin on four Tl, it has 3 Tl at 2.99 to 3.35 Å, 3 Se at 3.01 to 3.45 Å and 1 B at 3.28 Å, and one Tl atom has moved 1.5 Å away from it.", "From its element at 0 K, whatever else that would form, it costs 0.48 eV less.", "The following capture's numbers are only for information, and aren't settled, since a carrier has a wide orbital, which so small a cell confines. At a charge of 0 the defect can capture a hole from the valence-band top, which frees 0.97 eV. The atoms then rearrange, by 41.7 amu^½ Å in mass-weighted distance, and give 0.17 eV to phonons, so the emission peaks at 0.80 eV. Of that relaxation, 0.08 eV is the correction for the cell's size, mostly for the ions' polarisation beyond it. The motion and its forces are only those within the cell. An atom moves by 1.5 Å or more, so that distance is too long if a like site lies nearer. By the forces that set off that motion, the phonons' mean energy is 14 meV, and so the Huang–Rhys factor is 12. That makes the band 0.12 eV wide at half its height in the cold, and 0.23 eV at 300 K. The two states' parabolas cross 0.92 eV up, which is the classical barrier to capture without light. Any error in HSE06's gap passes into these energies.", "These further numbers aren't settled. A state at a charge of −1 isn't counted, since a carrier is too loosely held for this method to be trusted on its energy. If it is counted, then by r²SCAN+rVV10's own states, at +1, 0 and −1, (0/−1) lies 0.12 eV below the conduction-band bottom. A carrier in a wide orbital is counted from its band edge there, and moves with it from r²SCAN to HSE06. The energy of so spread an electron depends on the cell. At its one k-point, the perfect crystal's lowest empty level lies 0.16 eV above the conduction-band bottom.", "The level (+1/0) is probably shallow, since nearly all of its depth is the correction for the cell's size. Each charge's spin was chosen at a k-point that splits degenerate levels, and in PBEsol unless another came close there, so a higher one may be the true one. Only its likeliest places were calculated, so a lower one may have been missed. Only the nearest neighbours are listed, so longer bonds may be left out."], "on_the_method": {"known_error": "This sort of defect wasn't checked systematically, but donors' levels deeper than 0.1 eV were 0.4 eV from measured ones on average, and anion vacancies' 0.6 eV; formation energies were 0.5 eV off for Schottky and Frenkel pairs, nearly all in halides, and a like calculation of neutral oxygen vacancies was 0.8 eV off."}}, "run_times": {"this_property": ["Our DFT code, r²SCAN single point (14 atoms, 24 k-points): 13 s on 4 vCPUs (AMD EPYC).", "Our DFT code, r²SCAN single point (14 atoms, 108 k-points): 11 s on 16 vCPUs (AMD EPYC).", "Our DFT code, r²SCAN single point with band energies, 3 runs (14 atoms, 24 k-points): from 10 s (bands at 57 k-points) to 13 s (bands at 78 k-points) on 16 vCPUs (AMD EPYC), summing to 33 s.", "Our DFT code, HSE06 single point with band energies (14 atoms, 40 k-points, bands at 5 k-points): 4.2 min on 16 vCPUs (AMD EPYC).", "Our DFT code, r²SCAN single point with band energies (14 atoms, 72 k-points, bands at 4 k-points): 17 s on 4 vCPUs (AMD EPYC).", "Our DFT code, r²SCAN DFPT Γ-point phonons, permittivity and Born charges with their ground state (14 atoms, 60 k-points, further k-points of its own for the field's response): 2.7 min on 16 vCPUs (AMD EPYC).", "pydefect, finite-size charge corrections, 9 runs: 1 to 3 s each on 4 vCPUs, summing to 18 s.", "Its runs, timed or not, include those on the perfect crystal, and any on an element, but not those behind its hull of competing phases."]}}